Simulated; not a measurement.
{"formula": "AuCr4S8", "space_group": "F-43m", "property": "Mössbauer parameters", "of": {"nucleus": "197Au"}, "method": {"name": "r²SCAN", "program": "dft", "known_error": "In our tests on ten salts, and no alloy, its splittings missed the measured ones by 0.4 mm/s on average, and by as much where they were small."}, "notes": ["The parameters are for atoms at rest. They are calculated with harder PAW data than usual. Velocities are for the γ ray of 77.3 keV.", "The hyperfine field rests on the calculated magnetic order, leaves out its orbital and dipolar parts, which can be as large, and isn't given as a value. It has hardly been tested at this nucleus, and may be several times off.", "The values leave out spin–orbit coupling.", "The remaining notes are on the crystal's structure and ground state.", "Without a U, r²SCAN can turn an insulating sulfide or selenide with moments into a metal, as r²SCAN did GaV₄S₈ in our tests, though most such metals had no gap in HSE06 either.", "r²SCAN can give a metal moments that are too large, or that the real one lacks, and can choose the wrong order."], "values": {"sites": {"Au": {"isomer_shift_mm_per_s": null, "quadrupole_splitting_mm_per_s": 0, "contact_hyperfine_field_T": null}}}, "structure": {"cell": {"a": 9.9}, "sites": [["Au", "4a", 0, 0, 0], ["Cr", "16e", 0.3817, 0.3817, 0.3817], ["S", "16e", 0.1388, 0.1388, 0.1388], ["S", "16e", 0.6188, 0.6188, 0.6188]], "relaxed_in": "r²SCAN", "starting_structure": "a guess, made by putting other elements into a known structure and scaling its cell"}, "ground_state": {"method": "r²SCAN", "program": "dft", "energy_above_hull_meV_per_atom": 90, "magnetic_order": "ferromagnetic"}, "notes_on_the_results": {"notes": ["At Au the isomer shift comes out as +0.09 mm/s.", "At Au the calculation gives a contact hyperfine field of +104.2 T, counted as positive along the crystal's net spin moment.", "By Löwdin's projections, Au's d orbitals hold 9.52 electrons. These counts move charge from anions to cations, so they compare only between sites with like neighbours, and to about 0.03 electron.", "The isomer shift is against a source in Pt, from the density at the nucleus by a straight line that is fitted to the measured shifts of 12 sites. It misses those by nearly a fifth of their range, so the shift isn't given as a value."]}, "run_times": {"this_property": ["r²SCAN single point with electric field gradients (13 atoms, 9×9×9 k-mesh, spin-polarised, 800 eV cutoff): 45 s on 16 vCPUs (AMD EPYC).", "r²SCAN single point with electric field gradients (13 atoms, 7×7×7 k-mesh, spin-polarised, 800 eV cutoff): 88 s on 4 vCPUs (AMD EPYC).", "r²SCAN single point (13 atoms, 7×7×7 k-mesh, spin-polarised): 50 s on 4 vCPUs (AMD EPYC).", "Together these used 21 vCPU-minutes."]}}